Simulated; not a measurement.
{"formula": "Mn4CrSe8", "space_group": "R-3m", "property": "Bader charges", "method": {"name": "r²SCAN, with Bader's analysis of the density", "program": "our DFT code", "known_error": "In our tests on over 100 crystals, our DFT code's and VASP's mean charges of an element differed by 0.01 e in the median, and by about 0.3 e at most, in perchlorates, where our DFT code's match a calculation with all the electrons."}, "notes": ["Sites are numbered by element in the order of the structure's list, and are given only where an element's atoms differ by 0.05 e or more.", "A Bader charge is not an oxidation state: in a salt it's usually smaller, and in an alloy it also counts how the atoms share the space.", "Our own script averages the atoms' charges, and gives any maximum of the density on a bond between two like atoms of a non-metal or metalloid to those atoms.", "Electrons between the atoms, as in an electride, count as an atom's unless the density has a maximum there.", "The remaining notes are on the crystal's structure and ground state.", "Without a U, r²SCAN can turn an insulating sulfide or selenide with moments into a metal, as r²SCAN did GaV₄S₈ in our tests, though most such metals had no gap in HSE06 either.", "r²SCAN can give a metal moments that are too large, or that the real one lacks, and can choose the wrong order."], "caution": "The crystal's structure or ground state is in some doubt; see the notes after the results.", "values": {"mean_charges_e": {"Mn": 1.19, "Cr": 1.24, "Se": -0.75}, "charges_of_unlike_sites_e": {"Se1": -0.64, "Se2": -0.78}, "mean_basin_volumes_Å3": {"Mn": 10.8, "Cr": 11.1, "Se": 28.1}}, "structure": {"cell": {"a": 7.297, "c": 18.141}, "sites": [["Mn", "3a", 0, 0, 0], ["Mn", "9e", 0.5, 0, 0], ["Cr", "3b", 0, 0, 0.5], ["Se", "6c", 0, 0, 0.2573], ["Se", "18h", 0.1608, 0.8392, 0.586]], "relaxed_in": "r²SCAN", "starting_structure": "a calculated one from the Alexandria database"}, "ground_state": {"method": "r²SCAN", "program": "our DFT code", "energy_above_hull_meV_per_atom": 34, "magnetic_order": "ferromagnetic"}, "notes_on_the_results": {"notes": ["The remaining notes are on the crystal's structure and ground state.", "The Mn ions lie on a symmetry axis and, by a rough count from the net moment, may have their d level partly filled, and no run started from a Jahn–Teller distortion that alternates from ion to ion. So r²SCAN could have missed a gap that needs such a distortion, or an order of the orbitals or charges."]}, "run_times": {"this_property": ["Our DFT code, r²SCAN single point with Bader charges (13 atoms, 7×7×7 k-mesh, spin-polarised): 91 s on 16 vCPUs (Intel Xeon)."]}}